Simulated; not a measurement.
{"formula": "Y2Au3Al4Si", "space_group": "P-4m2", "property": "Bader charges", "method": {"name": "r²SCAN, with Bader's analysis of the density", "program": "our DFT code", "known_error": "In our tests on over 100 crystals, our DFT code's and VASP's mean charges of an element differed by 0.01 e in the median, and by about 0.3 e at most, in perchlorates, where our DFT code's match a calculation with all the electrons."}, "notes": ["Sites are numbered by element in the order of the structure's list, and are given only where an element's atoms differ by 0.05 e or more.", "A Bader charge is not an oxidation state: in a salt it's usually smaller, and in an alloy it also counts how the atoms share the space.", "Our own script averages the atoms' charges, and gives any maximum of the density on a bond between two like atoms of a non-metal or metalloid to those atoms.", "Electrons between the atoms, as in an electride, count as an atom's unless the density has a maximum there.", "The values leave out spin–orbit coupling."], "structure": {"cell": {"a": 4.235, "c": 10.655}, "sites": [["Y", "2g", 0, 0.5, 0.2451], ["Au", "1a", 0, 0, 0], ["Au", "2g", 0, 0.5, 0.6367], ["Al", "1c", 0.5, 0.5, 0.5], ["Al", "1d", 0, 0, 0.5], ["Al", "2g", 0, 0.5, 0.8648], ["Si", "1b", 0.5, 0.5, 0]], "relaxed_in": "r²SCAN", "starting_structure": "a calculated one from the Alexandria database"}, "values": {"mean_charges_e": {"Y": 1.74, "Au": -2.95, "Al": 1.7, "Si": -1.42}, "charges_of_unlike_sites_e": {"Au1": -2.18, "Au2": -3.34, "Al1": 1.75, "Al2": 1.73, "Al3": 1.65}, "mean_basin_volumes_Å3": {"Y": 16.4, "Au": 33.7, "Al": 8.2, "Si": 24.5}}, "ground_state": {"method": "r²SCAN", "program": "our DFT code", "energy_above_hull_meV_per_atom": 56, "magnetic_order": "none"}, "run_times": {"this_property": ["Our DFT code, r²SCAN single point with Bader charges (10 atoms, 432 k-points): 31 s on 4 vCPUs (AMD EPYC)."]}}